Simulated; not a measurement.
{"formula": "CdIn2GeAs4", "space_group": "I-42m", "property": "point defect", "of": {"defect": "Cd on In's site"}, "method": {"name": "HSE06 supercell at one k-point, with the atoms held where r²SCAN+rVV10 left them after a search in PBEsol, and corrected for its size", "program": "VASP 6.6.1, with our DFT code for the band gap and the permittivities, our DFT code for the step to the valence-band top, and pydefect 0.10.1 for the correction", "known_error": "This sort of defect wasn't checked systematically, but donors' levels deeper than 0.1 eV were 0.3 eV from measured ones on average, and anion vacancies' 0.5 eV. Any check of this hybrid's levels against measurement, here or in the notes, used r²SCAN's step from the supercell's highest filled level to the valence-band top. None was repeated with the hybrid's own step, which is used here. That step is calculated in our DFT code, and is taken to be the same in VASP."}, "notes": ["Only the nearest neighbours are listed, so longer bonds may be left out.", "A shallow level's depth isn't the hybrid's own, since the model takes its mass and permittivity from the study in r²SCAN."], "caution": "Some of these results are doubtful; see the notes after them.", "values": {"host_band_gap_eV": 0.47, "stable_charges": [0, -1], "transition_levels": [{"charges": "0/-1", "above_valence_band_eV": 0.02, "below_conduction_band_eV": 0.45, "kind": "shallow acceptor"}]}, "structure": {"cell": {"a": 6.024, "c": 11.69}, "sites": [["Cd", "2a", 0, 0, 0], ["In", "4d", 0, 0.5, 0.25], ["Ge", "2b", 0, 0, 0.5], ["As", "8i", 0.235, 0.235, 0.3811]], "relaxed_in": "r²SCAN+rVV10", "starting_structure": "a calculated one from the Alexandria database"}, "ground_state": {"method": "r²SCAN+rVV10", "program": "our DFT code", "energy_above_hull_meV_per_atom": 6, "magnetic_order": "none"}, "notes_on_the_results": {"notes": ["Charges from +1 to −1 were calculated, in a supercell of 48 atoms whose images lie 11.2 Å apart. There, at one mean-value k-point, away from Γ, VASP relaxed six defect structures with PBEsol, and then, with r²SCAN+rVV10, the best at each charge that the defect held. A relaxation stops, often at its first step in the second functional, once it is predicted to gain under 4 meV more in the first or 8 meV in the second, and that gain is counted. One that runs out of steps may have up to 50 meV left. The size correction (after Kumagai and Oba) uses a static permittivity of 15.4 to 15.5 by axis, from our DFT code's perturbation theory with r²SCAN. That functional gives this crystal a direct gap of only 0.16 eV, so the permittivity is a rough one, from a coarse k-mesh that avoids the points of high symmetry.", "VASP then ran HSE06 on two of the defect's structures and on the perfect cell, with the atoms held. Those are the states that were stable in r²SCAN or might become so, and the hybrid hasn't tested any other charge. The valence-band top is the perfect cell's highest level, moved by HSE06's own step from its k-point to the true top, and the gap of 0.5 eV is HSE06's by our DFT code. The step from the perfect cell's highest filled level to the valence-band top is 0.33 eV, by two HSE06 runs in our DFT code on r²SCAN+rVV10's structures: the perfect supercell at its one k-point, and the crystal's own cell on a k-mesh. Having only one k-point shifts that level, usually downwards through the exact exchange, and counting the step from it cancels that error.", "As the Fermi level rises through the gap, the defect's charge goes from 0 to −1. (0/−1) is shallow: no deeper state of its hole was found, and a hydrogen-like model with a calculated band mass of 0.37 free-electron masses binds it by roughly 0.021 eV. No positive state was found to be stable in the gap.", "Counting from the valence-band top, the study from r²SCAN+rVV10's energies, in the same gap, has (0/−1) shallow, about 0.021 eV from the valence-band top by a hydrogen-like model.", "At a charge of −1, it has 4 As at 2.62 Å, where In had 4 As at 2.63 Å.", "The remaining notes are on the crystal's structure and ground state.", "In r²SCAN+rVV10, a gap as narrow as this crystal's is often half the real one, or less."]}, "run_times": {"this_property": ["Our DFT code, r²SCAN single point, 2 runs (8 atoms): 11 s (75 k-points) and 14 s (200 k-points) on 4 vCPUs (AMD EPYC).", "Our DFT code, r²SCAN single point with band energies, 5 runs (8 atoms, 5×5×5 k-mesh): from 8 s (bands at 4 k-points) to 22 s (bands at 70 k-points) on 4 vCPUs (AMD EPYC), summing to 64 s.", "Our DFT code, HSE06 single point (8 atoms, 75 k-points): 41 s on 16 vCPUs (AMD EPYC).", "Our DFT code, HSE06 single point with band energies (8 atoms, 75 k-points, bands at 3 k-points): 69 s on 16 vCPUs (AMD EPYC).", "Our DFT code, r²SCAN DFPT permittivity and Born charges with their ground state (8 atoms, 75 k-points): 11 min on 4 vCPUs (AMD EPYC).", "Our DFT code, r²SCAN DFPT Γ-point phonons with their ground state (8 atoms, 75 k-points): 10 min on 16 vCPUs (AMD EPYC).", "pydefect, finite-size charge corrections, 6 runs: 2 to 3 s each on 4 vCPUs (AMD EPYC), summing to 14 s.", "Our DFT code, HSE06 single point of the perfect supercell for the step to the valence-band top (48 atoms, 1 k-point): 23 s on 16 vCPUs (Intel Xeon).", "Our DFT code, HSE06 single point with band edges for the step to the valence-band top (8 atoms, 125 k-points): 26 s on 16 vCPUs (Intel Xeon).", "Its runs, timed or not, include those on the perfect crystal, and the semilocal search for the defect's structures."]}}